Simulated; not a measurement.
{"molecule": "FeF", "what": "The cross section and rate for the ionisation of iron monofluoride by electrons, with its polarisability, in the gas", "formula": "FFe", "about": "Each species is calculated as one molecule in vacuum, in its lowest form found. Molecules are chosen to fill series, and some have never been made.", "series": ["The ions of MF, in the gas", "The ions of FeX, in the gas", "The ions of FeFₙ, in the gas", "The ions of FeF(CO)ₙ, in the gas"], "method": {"structure": "The lowest form found of the neutral, a sextet, from starts that the learned potential OrbMol-v2 proposed. It was relaxed in ωB97X-D3(BJ), in PySCF.", "cross_section": "The binary-encounter-Bethe (BEB) model of Kim and Rudd (Phys. Rev. A 50, 3954), a formula with no fitted constant, on the binding and kinetic energies of Hartree–Fock orbitals from PySCF 2.15.1. Those are in def2-TZVP. The level with the largest share (99%) of the orbital that ωB97X-D3(BJ)'s ion lacks is moved to ωB97M-V's vertical ionisation energy, as is any that lies above that, and the others keep Hartree–Fock's energies, which are often too deep. The rates depend strongly on those levels, so they're rougher than the peak. It's the total over all the ions that a collision gives, but leaves out excitation followed by autoionisation. Orbitals of like energies are listed together. Atoms beyond Ne have that basis uncontracted, and SBKJC core potentials, after Huo and Kim (Chem. Phys. Lett. 319, 576). Ionisation from those cores is left out.", "on_G₀W₀'s_levels": "The same sum, on ωB97X-D3(BJ)'s orbitals in that basis, with their binding energies from PySCF's G₀W₀ (density-fitted, by analytic continuation), and with no level moved. Each estimates a band of the photoelectron spectrum, without spin–orbit coupling, though beyond about 20 eV a real band often breaks up into satellites. Levels that DFT puts deeper than 40 eV only keep DFT's energies, and are marked so. A level's make-up is Löwdin's, in the free atoms' orbitals. Each spin has levels of its own, which only roughly stand for the ion's multiplets.", "dipole_and_polarisability": "ωB97M-V without its VV10 term, in PySCF, with all electrons in x2c-TZVPPall and diffuse functions. The polarisability is the electronic part alone, from the dipole in small static fields."}, "checks_against_measurements": ["On 1 measured peak cross section of a transition metal's compound, BEB on Hartree–Fock's levels is off by 0.30 Å² (2.0%), but that is too few to judge. BEB on G₀W₀'s levels is off by 9.7%.", "The rates, and the cross sections away from the peak, aren't checked.", "On 23 measured first photoelectron bands of transition metals' compounds (mostly closed shells), G₀W₀ is off by a mean of 0.25 eV (2.6%) and at most 0.7 eV, which passes the limit of 5% that was set beforehand. Their deeper levels aren't checked.", "On 16 measured polarisabilities (of hydrides, halides, three metallocenes and OsO4), ωB97M-V is off by a mean of 0.31 Å³ (3.6%), which passes the limit of 6% that was set beforehand, as do its trends. It had no case like this one, so this counts as unchecked."], "doubts": ["Some of these results are doubtful; see the notes after them."], "vertical_ionisation_energy_eV": {"ωB97M-V": 8.17, "PBE0-D3(BJ)": 8.37, "r²SCAN-D4": 8.44, "B2GP-PLYP-D3(BJ)": 8.32, "CCSD(T)": 8.36}, "Hartree–Fock_orbitals_[binding_eV,kinetic_eV,electrons]": [[8.2, 15.8, 1, "moved to the ionisation energy"], [13.1, 182.6, 1], [14.9, 95.4, 2], [15.0, 79.3, 2], [15.1, 108.6, 1], [15.9, 82.1, 1], [17.2, 193.8, 1], [18.5, 197.0, 1], [19.5, 187.5, 2], [20.0, 171.4, 1], [39.9, 105.5, 2], [67.8, 102.3, 1], [69.7, 102.9, 2], [81.0, 104.9, 2], [83.1, 106.1, 1], [110.5, 55.8, 1], [121.3, 56.9, 1], [712.6, 1013.4, 2]], "BEB_cross_section_Å²": {"10 eV": 0.294, "12 eV": 0.59, "15 eV": 0.951, "20 eV": 1.75, "30 eV": 2.94, "50 eV": 3.95, "70 eV": 4.28, "100 eV": 4.36, "200 eV": 3.89, "500 eV": 2.61, "1000 eV": 1.69}, "its_peak": {"eV": 94, "Å²": 4.37}, "BEB_rate_coefficient_for_Maxwellian_electrons_m³_per_s": {"kT = 2 eV": {"value": 2.9e-16, "with_the_methods'_highest_and_lowest_ionisation_energies": [2.5e-16, 2.9e-16]}, "kT = 3 eV": {"value": 1.6e-15, "with_the_methods'_highest_and_lowest_ionisation_energies": [1.4e-15, 1.6e-15]}, "kT = 5 eV": {"value": 7.6e-15, "with_the_methods'_highest_and_lowest_ionisation_energies": [7e-15, 7.6e-15]}, "kT = 10 eV": {"value": 3.2e-14, "with_the_methods'_highest_and_lowest_ionisation_energies": [3.1e-14, 3.2e-14]}}, "on_G₀W₀'s_levels": {"G₀W₀_levels_[binding_eV,kinetic_eV,electrons,make-up]": [[8.2, 22.2, 1, "78% Fe 4s"], [10.3, 184.0, 1, "100% Fe 3d"], [13.0, 129.0, 3, "64% F 2p, 31% Fe 3d"], [13.3, 193.0, 1, "100% Fe 3d"], [13.5, 81.4, 2, "94% F 2p"], [14.3, 196.5, 1, "100% Fe 3d"], [14.5, 86.5, 1, "88% F 2p"], [15.4, 158.7, 2, "74% Fe 3d, 26% F 2p"], [16.3, 139.0, 1, "52% Fe 3d, 44% F 2p"], [34.8, 107.1, 2, "95% F 2s"], [62.3, 102.7, 3, "100% Fe 3p", "DFT's"], [67.4, 104.4, 2, "100% Fe 3p", "DFT's"], [68.9, 105.1, 1, "100% Fe 3p", "DFT's"], [97.8, 55.7, 1, "100% Fe 3s", "DFT's"], [103.1, 56.5, 1, "100% Fe 3s", "DFT's"], [671.8, 1012.9, 2, "100% F 1s", "DFT's"]], "BEB_cross_section_Å²": {"10 eV": 0.237, "12 eV": 0.516, "15 eV": 1.02, "20 eV": 2.05, "30 eV": 3.4, "50 eV": 4.58, "70 eV": 4.99, "100 eV": 5.13, "200 eV": 4.61, "500 eV": 3.1, "1000 eV": 2.0}, "its_peak": {"eV": 98, "Å²": 5.13}, "BEB_rate_coefficient_for_Maxwellian_electrons_m³_per_s": {"kT = 2 eV": 2.7e-16, "kT = 3 eV": 1.6e-15, "kT = 5 eV": 8.2e-15, "kT = 10 eV": 3.7e-14}, "agreement": "Its first level, at 8.22 eV, is 1% above ωB97M-V's vertical ionisation energy. Its peak is 17% above that on Hartree–Fock's levels, and its rate at kT = 3 eV is within 1% of theirs."}, "in_ωB97M-V": {"dipole_moment_D": 2.18, "mean_polarisability_Å³": 6.42}, "atoms_in_ωB97X-D3(BJ)_Å": "Fe 0.000 0.000 0.000; F 0.115 0.501 1.707", "notes_on_the_results": {"doubts": ["The quartet of FeF lies too close to its sextet to be sure of its spin."]}, "run_times": ["ωB97X-D3(BJ) relaxations of a neutral species, with its vibrations, and its single points in four functionals and with spin–orbit coupling, and its ions at that structure, its Hartree–Fock orbitals and its dipole in small fields, in PySCF (2 atoms): 170 s on 4 vCPUs (AMD EPYC).", "ωB97X-D3(BJ) single points of a neutral and its cation, with the neutral's Hartree–Fock orbitals and G0W0 levels, in PySCF (2 atoms): 15 s on 4 vCPUs (AMD EPYC)."]}